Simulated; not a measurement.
{"series": "Wet etching of GeHF₂–SiH₃, with 3 further water molecules", "what_changes": "the etchant", "about": "These values are gathered from the members' own records, and the series may have further members that aren't given here. A pair of members is compared in the methods that have both. The methods disagree on it if two put it in opposite orders, each by more than any stated margin, and it's otherwise too close to tell if one is within that margin. Signs are counted likewise. A percentage is null where the mean size is within the margin. Agreement between methods doesn't show that they're right.", "quantities": [{"quantity": "the free-energy barrier at 25 °C, in kJ/mol, as the largest rise from the separate reactants, their complex or an intermediate", "methods_and_checks": ["Each cluster is a free molecule, whose name gives the bond that breaks after a dash, or as atoms 1 and 2 of its SMILES, and one step's rate isn't a film's etch rate. The functionals' values are def2-TZVPD single points by PySCF 2.15.1, in SMD water unless another continuum is named, on B3LYP-D4's structures, which a learned potential proposed, and with B3LYP-D4's vibrations. Any CCSD(T) is Psi4 1.11's DLPNO, with MP2's correction to the basis limit and ωB97M-V's solvation. The separate reactants are the cluster alone, and the etchant with its waters, each at 1 mol/L but for water, which is pure. Every method's barrier is along the path whose top is the lowest found by ωB97M-V, though it may start from a minimum beside that path, and every method's highest free energy is on that same path, which needn't be the lowest by the other methods. These calculations missed their check against measurements. ωB97M-V's barriers are 13 kJ/mol (17%) off on average for molecules in water, and order 49 of 53 clearly different pairs rightly, but its differences are about as far off as the measured ones are large. Against films' etch rates it's 27 kJ/mol (30%) off for Si, Ge and their compounds, and 44 (54%) too low for metals' oxides. It orders only 24 of 35 clear pairs of films rightly, and wrongly makes nitride faster than silica in dilute HF, and Ge slower than Si in H₂O₂.", {"for": ["OH⁻"], "about": "Water's own path also runs in such a bath, so a barrier above water's doesn't mean that this etchant slows the step."}, {"for": ["H₂O₂, as an oxidant", "HO₂⁻, as an oxidant", "peracetic acid, as an oxidant"], "about": "In our oxidations by peroxides, ωB97M-V is on average 14 kJ/mol (about 12% of the barrier) above CCSD(T) at 100 highest saddles whose O–O is over 1.7 Å, by up to 49, but on average level with it at 292 shorter ones. So a barrier with a long O–O is probably too high, and its choice between two mechanisms with unlike O–O lengths is unreliable."}, {"for": ["H₂O₂, as an oxidant", "HO₂⁻, as an oxidant", "peracetic acid, as an oxidant"], "about": "The products' complex is the lowest oxidised form that was found, which may lie further steps beyond the last saddle."}], "members": [{"member": "water", "note": "Associative.", "ωB97M-V": 165.8, "PBE0-D3(BJ)": 157.6, "r²SCAN-D4": 150.5, "LC-ωPBE-D3(BJ)": 172.8, "CCSD(T)": 178.1, "ωB97M-V in C-PCM": 177.3}, {"member": "OH⁻", "note": "Associative. Its record lists a doubt.", "ωB97M-V": 131.6, "PBE0-D3(BJ)": 125.7, "r²SCAN-D4": 129.4, "LC-ωPBE-D3(BJ)": 144.1, "CCSD(T)": 129.3, "ωB97M-V in C-PCM": 125.4}, {"member": "HF", "note": "Direct.", "ωB97M-V": 186.1, "PBE0-D3(BJ)": 181.4, "r²SCAN-D4": 160.0, "LC-ωPBE-D3(BJ)": 188.6, "CCSD(T)": 206.3, "ωB97M-V in C-PCM": 191.6}, {"member": "F⁻", "note": "Associative. Its record lists a doubt.", "ωB97M-V": 145.8, "PBE0-D3(BJ)": 148.8, "r²SCAN-D4": 136.2, "LC-ωPBE-D3(BJ)": 165.5, "CCSD(T)": 168.2, "ωB97M-V in C-PCM": 139.0}, {"member": "HF₂⁻", "note": "Associative.", "ωB97M-V": 158.0, "PBE0-D3(BJ)": 156.9, "r²SCAN-D4": 136.1, "LC-ωPBE-D3(BJ)": 176.5, "ωB97M-V in C-PCM": 153.4}, {"member": "H₂O₂, as an oxidant", "note": "Oxidation in several steps.", "ωB97M-V": 76.9, "PBE0-D3(BJ)": 71.1, "r²SCAN-D4": 41.9, "LC-ωPBE-D3(BJ)": 109.3, "ωB97M-V in C-PCM": 77.5}, {"member": "HO₂⁻, as an oxidant", "note": "Oxidation in several steps. Its record lists a doubt.", "ωB97M-V": 59.6, "PBE0-D3(BJ)": 59.4, "r²SCAN-D4": 59.9, "LC-ωPBE-D3(BJ)": 72.4, "ωB97M-V in C-PCM": 67.1}, {"member": "peracetic acid, as an oxidant", "note": "Oxidation in several steps.", "ωB97M-V": 78.9, "PBE0-D3(BJ)": 76.3, "r²SCAN-D4": 59.2, "LC-ωPBE-D3(BJ)": 91.8, "ωB97M-V in C-PCM": 86.9}], "agreement": {"margin": 4.0, "all methods": {"on_each_member's_sign": {"agree": 8, "disagree": 0}, "on_each_pair's_order": {"agree": 23, "disagree": 2, "too_close_to_tell": 3}}, "PBE0-D3(BJ) against ωB97M-V": {"on_each_member's_sign": {"agree": 8, "disagree": 0}, "on_each_pair's_order": {"agree": 26, "disagree": 0, "too_close_to_tell": 2}, "mean_difference": -3.19, "mean_absolute_difference_as_percent_of_the_mean_size": 3.1, "mean_absolute_difference_in_changes_between_members_as_percent_of_their_mean_size": 7.8}, "r²SCAN-D4 against ωB97M-V": {"on_each_member's_sign": {"agree": 8, "disagree": 0}, "on_each_pair's_order": {"agree": 24, "disagree": 1, "too_close_to_tell": 3}, "mean_difference": -16.2, "mean_absolute_difference_as_percent_of_the_mean_size": 13.0, "mean_absolute_difference_in_changes_between_members_as_percent_of_their_mean_size": 25.8}, "LC-ωPBE-D3(BJ) against ωB97M-V": {"on_each_member's_sign": {"agree": 8, "disagree": 0}, "on_each_pair's_order": {"agree": 26, "disagree": 0, "too_close_to_tell": 2}, "mean_difference": 14.8, "mean_absolute_difference_as_percent_of_the_mean_size": 11.8, "mean_absolute_difference_in_changes_between_members_as_percent_of_their_mean_size": 18.4}, "ωB97M-V in C-PCM against ωB97M-V": {"on_each_member's_sign": {"agree": 8, "disagree": 0}, "on_each_pair's_order": {"agree": 27, "disagree": 0, "too_close_to_tell": 1}, "mean_difference": 1.94, "mean_absolute_difference_as_percent_of_the_mean_size": 5.1, "mean_absolute_difference_in_changes_between_members_as_percent_of_their_mean_size": 15.2}, "CCSD(T) against ωB97M-V": {"on_each_member's_sign": {"agree": 4, "disagree": 0}, "on_each_pair's_order": {"agree": 6, "disagree": 0}, "mean_difference": 13.1, "mean_absolute_difference_as_percent_of_the_mean_size": 9.1, "mean_absolute_difference_in_changes_between_members_as_percent_of_their_mean_size": 44.7}}}, {"quantity": "the path's highest free energy above the separate reactants at 25 °C, in kJ/mol", "methods_and_checks": ["Each cluster is a free molecule, whose name gives the bond that breaks after a dash, or as atoms 1 and 2 of its SMILES, and one step's rate isn't a film's etch rate. The functionals' values are def2-TZVPD single points by PySCF 2.15.1, in SMD water unless another continuum is named, on B3LYP-D4's structures, which a learned potential proposed, and with B3LYP-D4's vibrations. Any CCSD(T) is Psi4 1.11's DLPNO, with MP2's correction to the basis limit and ωB97M-V's solvation. The separate reactants are the cluster alone, and the etchant with its waters, each at 1 mol/L but for water, which is pure. Every method's barrier is along the path whose top is the lowest found by ωB97M-V, though it may start from a minimum beside that path, and every method's highest free energy is on that same path, which needn't be the lowest by the other methods. These calculations missed their check against measurements. ωB97M-V's barriers are 13 kJ/mol (17%) off on average for molecules in water, and order 49 of 53 clearly different pairs rightly, but its differences are about as far off as the measured ones are large. Against films' etch rates it's 27 kJ/mol (30%) off for Si, Ge and their compounds, and 44 (54%) too low for metals' oxides. It orders only 24 of 35 clear pairs of films rightly, and wrongly makes nitride faster than silica in dilute HF, and Ge slower than Si in H₂O₂.", {"for": ["OH⁻"], "about": "Water's own path also runs in such a bath, so a barrier above water's doesn't mean that this etchant slows the step."}, {"for": ["H₂O₂, as an oxidant", "HO₂⁻, as an oxidant", "peracetic acid, as an oxidant"], "about": "In our oxidations by peroxides, ωB97M-V is on average 14 kJ/mol (about 12% of the barrier) above CCSD(T) at 100 highest saddles whose O–O is over 1.7 Å, by up to 49, but on average level with it at 292 shorter ones. So a barrier with a long O–O is probably too high, and its choice between two mechanisms with unlike O–O lengths is unreliable."}, {"for": ["H₂O₂, as an oxidant", "HO₂⁻, as an oxidant", "peracetic acid, as an oxidant"], "about": "The products' complex is the lowest oxidised form that was found, which may lie further steps beyond the last saddle."}], "members": [{"member": "water", "ωB97M-V": 165.8, "PBE0-D3(BJ)": 157.6, "r²SCAN-D4": 150.5, "LC-ωPBE-D3(BJ)": 172.8, "CCSD(T)": 178.1, "ωB97M-V in C-PCM": 177.3}, {"member": "OH⁻", "ωB97M-V": 81.8, "PBE0-D3(BJ)": 83.7, "r²SCAN-D4": 80.3, "LC-ωPBE-D3(BJ)": 98.7, "CCSD(T)": 87.2, "ωB97M-V in C-PCM": 76.2}, {"member": "HF", "ωB97M-V": 186.1, "PBE0-D3(BJ)": 181.4, "r²SCAN-D4": 160.0, "LC-ωPBE-D3(BJ)": 188.6, "CCSD(T)": 206.3, "ωB97M-V in C-PCM": 191.6}, {"member": "F⁻", "ωB97M-V": 145.8, "PBE0-D3(BJ)": 148.8, "r²SCAN-D4": 136.2, "LC-ωPBE-D3(BJ)": 165.5, "CCSD(T)": 168.2, "ωB97M-V in C-PCM": 133.7}, {"member": "HF₂⁻", "ωB97M-V": 158.0, "PBE0-D3(BJ)": 156.9, "r²SCAN-D4": 136.1, "LC-ωPBE-D3(BJ)": 176.5, "ωB97M-V in C-PCM": 153.4}, {"member": "H₂O₂, as an oxidant", "ωB97M-V": 76.9, "PBE0-D3(BJ)": 71.1, "r²SCAN-D4": 41.9, "LC-ωPBE-D3(BJ)": 109.3, "ωB97M-V in C-PCM": 77.5}, {"member": "HO₂⁻, as an oxidant", "ωB97M-V": 33.8, "PBE0-D3(BJ)": 36.3, "r²SCAN-D4": 31.4, "LC-ωPBE-D3(BJ)": 50.6, "ωB97M-V in C-PCM": 30.0}, {"member": "peracetic acid, as an oxidant", "ωB97M-V": 78.9, "PBE0-D3(BJ)": 76.3, "r²SCAN-D4": 59.2, "LC-ωPBE-D3(BJ)": 91.8, "ωB97M-V in C-PCM": 86.9}], "agreement": {"margin": 4.0, "all methods": {"on_each_member's_sign": {"agree": 8, "disagree": 0}, "on_each_pair's_order": {"agree": 23, "disagree": 3, "too_close_to_tell": 2}}, "PBE0-D3(BJ) against ωB97M-V": {"on_each_member's_sign": {"agree": 8, "disagree": 0}, "on_each_pair's_order": {"agree": 25, "disagree": 0, "too_close_to_tell": 3}, "mean_difference": -1.88, "mean_absolute_difference_as_percent_of_the_mean_size": 3.2, "mean_absolute_difference_in_changes_between_members_as_percent_of_their_mean_size": 7.8}, "r²SCAN-D4 against ωB97M-V": {"on_each_member's_sign": {"agree": 8, "disagree": 0}, "on_each_pair's_order": {"agree": 25, "disagree": 0, "too_close_to_tell": 3}, "mean_difference": -16.4, "mean_absolute_difference_as_percent_of_the_mean_size": 14.2, "mean_absolute_difference_in_changes_between_members_as_percent_of_their_mean_size": 21.8}, "LC-ωPBE-D3(BJ) against ωB97M-V": {"on_each_member's_sign": {"agree": 8, "disagree": 0}, "on_each_pair's_order": {"agree": 24, "disagree": 1, "too_close_to_tell": 3}, "mean_difference": 15.8, "mean_absolute_difference_as_percent_of_the_mean_size": 13.7, "mean_absolute_difference_in_changes_between_members_as_percent_of_their_mean_size": 16.0}, "ωB97M-V in C-PCM against ωB97M-V": {"on_each_member's_sign": {"agree": 8, "disagree": 0}, "on_each_pair's_order": {"agree": 25, "disagree": 0, "too_close_to_tell": 3}, "mean_difference": -0.0625, "mean_absolute_difference_as_percent_of_the_mean_size": 5.6, "mean_absolute_difference_in_changes_between_members_as_percent_of_their_mean_size": 14.8}, "CCSD(T) against ωB97M-V": {"on_each_member's_sign": {"agree": 4, "disagree": 0}, "on_each_pair's_order": {"agree": 6, "disagree": 0}, "mean_difference": 15.1, "mean_absolute_difference_as_percent_of_the_mean_size": 10.4, "mean_absolute_difference_in_changes_between_members_as_percent_of_their_mean_size": 17.7}}}, {"quantity": "the free energy of the whole reaction with the neutral reagent, between separate molecules with no explicit water at 25 °C, in kJ/mol", "methods_and_checks": ["Each cluster is a free molecule, whose name gives the bond that breaks after a dash, or as atoms 1 and 2 of its SMILES, and one step's rate isn't a film's etch rate. The functionals' values are def2-TZVPD single points by PySCF 2.15.1, in SMD water unless another continuum is named, on B3LYP-D4's structures, which a learned potential proposed, and with B3LYP-D4's vibrations. Any CCSD(T) is Psi4 1.11's DLPNO, with MP2's correction to the basis limit and ωB97M-V's solvation. The separate reactants are the cluster alone, and the etchant with its waters, each at 1 mol/L but for water, which is pure.", "Against eight measured equilibria, ωB97M-V's net reactions are 28 kJ/mol (109%) too favourable for the four in which HF replaces a borate's OH, and 6 (47%) off on average for the rest.", {"for": ["HF"], "about": "Against the NBS tables (Wagman et al., J. Phys. Chem. Ref. Data 11, Suppl. 2, 1982), ωB97M-V in SMD hydrates a lone HF 14 kJ/mol (43%) too weakly, and a water 4 kJ/mol (16%) too strongly, which by itself makes the side with HF too high."}], "members": [{"member": "water", "ωB97M-V": -33.4, "PBE0-D3(BJ)": -20.8, "r²SCAN-D4": -32.7, "LC-ωPBE-D3(BJ)": -27.2, "CCSD(T)": -30.5, "ωB97M-V in C-PCM": -31.9}, {"member": "HF", "ωB97M-V": -46.9, "PBE0-D3(BJ)": -32.7, "r²SCAN-D4": -47.9, "LC-ωPBE-D3(BJ)": -40.2, "CCSD(T)": -40.5, "ωB97M-V in C-PCM": -40.7}, {"member": "H₂O₂, as an oxidant", "ωB97M-V": -441.2, "PBE0-D3(BJ)": -421.7, "r²SCAN-D4": -434.5, "LC-ωPBE-D3(BJ)": -436.9, "CCSD(T)": -451.6, "ωB97M-V in C-PCM": -439.5}, {"member": "peracetic acid, as an oxidant", "ωB97M-V": -444.5, "PBE0-D3(BJ)": -422.7, "r²SCAN-D4": -428.3, "LC-ωPBE-D3(BJ)": -441.3, "CCSD(T)": -452.2, "ωB97M-V in C-PCM": -440.9}], "agreement": {"margin": 4.0, "all methods": {"on_each_member's_sign": {"agree": 4, "disagree": 0}, "on_each_pair's_order": {"agree": 5, "disagree": 1}}, "PBE0-D3(BJ) against ωB97M-V": {"on_each_member's_sign": {"agree": 4, "disagree": 0}, "on_each_pair's_order": {"agree": 5, "disagree": 0, "too_close_to_tell": 1}, "mean_difference": 17.0, "mean_absolute_difference_as_percent_of_the_mean_size": 7.0, "mean_absolute_difference_in_changes_between_members_as_percent_of_their_mean_size": 2.0}, "r²SCAN-D4 against ωB97M-V": {"on_each_member's_sign": {"agree": 4, "disagree": 0}, "on_each_pair's_order": {"agree": 5, "disagree": 0, "too_close_to_tell": 1}, "mean_difference": 5.65, "mean_absolute_difference_as_percent_of_the_mean_size": 2.5, "mean_absolute_difference_in_changes_between_members_as_percent_of_their_mean_size": 3.5}, "LC-ωPBE-D3(BJ) against ωB97M-V": {"on_each_member's_sign": {"agree": 4, "disagree": 0}, "on_each_pair's_order": {"agree": 5, "disagree": 0, "too_close_to_tell": 1}, "mean_difference": 5.1, "mean_absolute_difference_as_percent_of_the_mean_size": 2.1, "mean_absolute_difference_in_changes_between_members_as_percent_of_their_mean_size": 0.8}, "CCSD(T) against ωB97M-V": {"on_each_member's_sign": {"agree": 4, "disagree": 0}, "on_each_pair's_order": {"agree": 5, "disagree": 0, "too_close_to_tell": 1}, "mean_difference": -2.2, "mean_absolute_difference_as_percent_of_the_mean_size": 2.8, "mean_absolute_difference_in_changes_between_members_as_percent_of_their_mean_size": 3.7}, "ωB97M-V in C-PCM against ωB97M-V": {"on_each_member's_sign": {"agree": 4, "disagree": 0}, "on_each_pair's_order": {"agree": 5, "disagree": 0, "too_close_to_tell": 1}, "mean_difference": 3.25, "mean_absolute_difference_as_percent_of_the_mean_size": 1.3, "mean_absolute_difference_in_changes_between_members_as_percent_of_their_mean_size": 1.0}}}]}